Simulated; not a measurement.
{"material": "amorphous NdScO₃ on Si", "family": "amorphous insulators on silicon, germanium and other cubic channels", "design": {"channel": "Si", "host": "Nd", "guest": "Sc", "share": 0.5, "nitrogen": 0}, "what": "one periodic stack of amorphous NdScO₃ and Si(001), with two interfaces", "formula": "Nd22Sc22O82Si88", "method": "A stack is periodic, with two abrupt interfaces on Si(001), and has no native oxide, interlayer, hydrogen or fixed charge. The insulator has just enough extra anions to take the electrons of the faces' cut bonds. The insulator was melted and quenched between the faces by the learned potential PET-MAD, with every mass set to 25 u, under restraints that keep the channel whole, its back bonds free of anions, the anions apart and the film unpolarised. Then r²SCAN relaxed it for up to about eight steps at one k-point, with the channel's inner planes held, and lined up the two sides by the potentials at their atoms. The insulator's edges are medians over 6 cells of the glass alone, which PET-MAD quenched and r²SCAN relaxed. They are from PBE0 with 1/ε∞ of exact exchange, in one snapshot of PET-MAD's zero-point and 300 K vibrations. The channel's edges are HSE06's at r²SCAN's lattice, with the valence edge raised as spin–orbit coupling raises r²SCAN's. The code is our DFT code, but for the channel's lattice and spin–orbit shift and the glass's ε∞, which are VASP's.", "check_against_measurements": {"summary": "This method failed its check, against internal photoemission from one group on 12 channels and photoemission from seven groups on silicon. Between channels, a change in the insulator's conduction edge over the channel's valence edge was 0.68 eV off (root mean square), where 0.5 was allowed and predicting no change gives 0.70. A change of insulator was 0.69 eV off for electrons, against 0.64, and 0.87 for holes, against 0.92. Without silica, both were about twice as far off as predicting no change. Against internal photoemission, the conduction edges of insulators other than silica lay 0.5 eV too low on silicon, on average, and 0.5 eV too high on germanium. Barriers for holes were 0.7 eV too high on average, and Al₂O₃'s and HfO₂'s on silicon 0.9 to 2.3 eV too high. Nine of the alloy channels weren't compared, SiGe among them. The channel's gap, which the barrier for electrons subtracts, is unchecked, as are the density, the permittivity and the bonds.", "properties": {}}, "known_limit": "Where our DFT code holds a lanthanide's 4f shell in the core, it uses pslibrary's PAW files with an added f projector. That projector was set by agreement with VASP, so a repeat in VASP isn't wholly independent.", "caveats": ["The potential feels no long-range field, and it sets where the ions near the interface end up, and so the interface's dipole. Melting eight pairs again in r²SCAN moved their mean barriers by up to 0.7 eV, and the standard errors leave that out.", "A stack has a gap if r²SCAN gives it over 0.3 eV at its one k-point. The others are averaged in, and the mean is unsound if they are the majority.", "The learned potential treated Nd as La. DFT has Nd with its 4f shell in the core, so the edges leave out any 4f levels.", "By our own rule, a cell is partly crystallised if its cations' strongest Bragg peak is over half a perfect crystal's. Glassy ones have 0.15 to 0.4 of it, and some lie between.", "The hybrid's gaps of these glasses can miss those of real films by about 2 eV either way. Silica's is 9.9 eV against a measured 8.9 (Afanas'ev and Stesmans, 2000)."], "against_photoemission": "This very pair wasn't compared. In the check's LaScO₃ on Si, the insulator's conduction edge over the channel's valence edge is 0.18 eV below one group's measured value, and the barrier for holes is within 0.1 eV of what follows from that group's gap of the insulator. In the check's Sc₂O₃ on Si, the insulator's conduction edge over the channel's valence edge is 0.33 eV below one group's measured value, and the barrier for holes is 0.51 eV above what follows from that group's gap of the insulator. This design may miss by another amount.", "this_stack": {"electron_barrier_ev": 1.941, "hole_barrier_ev": 2.303, "r2scan_gap_at_one_k_point_ev": 1.322}, "mean_of_all_stacks": {"electron_barrier_ev": 1.686, "hole_barrier_ev": 2.557, "percent_with_a_gap": 100.0}, "partly_crystallised": false, "strongest_bragg_peak_of_the_cations": 0.192, "mean_atom_of_the_channel_faces": {"bonds_to_insulator_anions": 2.0, "bonds_to_insulator_cations": 0.0, "bonds_along_the_face": 0.0, "share_with_under_four_bonds": 0.0}, "largest_force_left_ev_angstrom": 0.047, "quench_ps": 14.1, "structure_from_learned_potential": {"lattice_angstrom": [[10.88, 0.0, 0.0], [0.0, 10.88, 0.0], [0.0, 0.0, 30.953]], "sites_fractional": [["Si", 0.9929, 0.9648, 0.4434], ["Si", 0.2809, 0.2641, 0.4387], ["Si", 0.9835, 0.4864, 0.4369], ["Si", 0.2785, 0.7776, 0.436], ["Si", 0.4825, 0.9932, 0.4413], ["Si", 0.7732, 0.2761, 0.4445], ["Si", 0.4882, 0.4867, 0.4421], ["Si", 0.7711, 0.7611, 0.4384], ["Si", 0.1298, 0.3722, 0.3979], ["Si", 0.3834, 0.128, 0.3929], ["Si", 0.1277, 0.8734, 0.3936], ["Si", 0.3842, 0.628, 0.3968], ["Si", 0.6297, 0.3763, 0.3977], ["Si", 0.8812, 0.1225, 0.4033], ["Si", 0.6276, 0.879, 0.3993], ["Si", 0.8777, 0.6259, 0.3928], ["Si", 0.0007, 0.247, 0.3543], ["Si", 0.2513, 0.0034, 0.3511], ["Si", 0.0028, 0.7503, 0.35], ["Si", 0.2519, 0.5024, 0.3533], ["Si", 0.5066, 0.2547, 0.351], ["Si", 0.7525, 0.0049, 0.3547], ["Si", 0.5061, 0.754, 0.3525], ["Si", 0.7493, 0.5004, 0.3514], ["Si", 0.125, 0.125, 0.3076], ["Si", 0.375, 0.375, 0.3076], ["Si", 0.125, 0.625, 0.3076], ["Si", 0.375, 0.875, 0.3076], ["Si", 0.625, 0.125, 0.3076], ["Si", 0.875, 0.375, 0.3076], ["Si", 0.625, 0.625, 0.3076], ["Si", 0.875, 0.875, 0.3076], ["Si", 0.0, 0.0, 0.2636], ["Si", 0.25, 0.25, 0.2636], ["Si", 0.0, 0.5, 0.2636], ["Si", 0.25, 0.75, 0.2636], ["Si", 0.5, 0.0, 0.2636], ["Si", 0.75, 0.25, 0.2636], ["Si", 0.5, 0.5, 0.2636], ["Si", 0.75, 0.75, 0.2636], ["Si", 0.125, 0.375, 0.2197], ["Si", 0.375, 0.125, 0.2197], ["Si", 0.125, 0.875, 0.2197], ["Si", 0.375, 0.625, 0.2197], ["Si", 0.625, 0.375, 0.2197], ["Si", 0.875, 0.125, 0.2197], ["Si", 0.625, 0.875, 0.2197], ["Si", 0.875, 0.625, 0.2197], ["Si", 0.0, 0.25, 0.1757], ["Si", 0.25, 0.0, 0.1757], ["Si", 0.0, 0.75, 0.1757], ["Si", 0.25, 0.5, 0.1757], ["Si", 0.5, 0.25, 0.1757], ["Si", 0.75, 0.0, 0.1757], ["Si", 0.5, 0.75, 0.1757], ["Si", 0.75, 0.5, 0.1757], ["Si", 0.125, 0.125, 0.1318], ["Si", 0.375, 0.375, 0.1318], ["Si", 0.125, 0.625, 0.1318], ["Si", 0.375, 0.875, 0.1318], ["Si", 0.625, 0.125, 0.1318], ["Si", 0.875, 0.375, 0.1318], ["Si", 0.625, 0.625, 0.1318], ["Si", 0.875, 0.875, 0.1318], ["Si", 0.0019, 0.9945, 0.087], ["Si", 0.2542, 0.247, 0.0855], ["Si", 0.0057, 0.4911, 0.0875], ["Si", 0.2502, 0.7501, 0.0853], ["Si", 0.5006, 0.9982, 0.0871], ["Si", 0.753, 0.2509, 0.0876], ["Si", 0.4964, 0.4996, 0.0869], ["Si", 0.7554, 0.7494, 0.0898], ["Si", 0.1303, 0.3706, 0.0396], ["Si", 0.3777, 0.1182, 0.04], ["Si", 0.1184, 0.8676, 0.0394], ["Si", 0.3722, 0.6209, 0.04], ["Si", 0.6231, 0.373, 0.0441], ["Si", 0.8816, 0.1251, 0.0442], ["Si", 0.6382, 0.8775, 0.046], ["Si", 0.8794, 0.6214, 0.0478], ["Si", 0.0258, 0.2186, 0.9978], ["Si", 0.2327, 0.006, 0.9964], ["Si", 0.0071, 0.715, 0.9971], ["Si", 0.228, 0.515, 0.9927], ["Si", 0.5249, 0.2288, 0.9978], ["Si", 0.7383, 0.0268, 0.9999], ["Si", 0.5327, 0.7307, 0.0062], ["Si", 0.7376, 0.5191, 0.0052], ["Sc", 0.7804, 0.1733, 0.5579], ["O", 0.0295, 0.7222, 0.7215], ["Nd", 0.0367, 0.4114, 0.8139], ["O", 0.0756, 0.7268, 0.5597], ["Nd", 0.4562, 0.8221, 0.6422], ["O", 0.7666, 0.9963, 0.5386], ["O", 0.7481, 0.5921, 0.7212], ["Nd", 0.8364, 0.4702, 0.5339], ["O", 0.8198, 0.7532, 0.6558], ["O", 0.5297, 0.4877, 0.6805], ["O", 0.571, 0.2199, 0.7012], ["O", 0.4439, 0.6708, 0.8864], ["Sc", 0.9809, 0.6708, 0.8914], ["Sc", 0.7648, 0.266, 0.8293], ["Sc", 0.8021, 0.9427, 0.6455], ["Sc", 0.7899, 0.9831, 0.7852], ["Nd", 0.4394, 0.7942, 0.8049], ["O", 0.4794, 0.2875, 0.9526], ["Nd", 0.1542, 0.277, 0.5497], ["O", 0.3715, 0.2017, 0.7604], ["O", 0.6328, 0.9312, 0.6202], ["O", 0.2606, 0.6649, 0.8008], ["Sc", 0.4347, 0.315, 0.8142], ["O", 0.0214, 0.5414, 0.4844], ["O", 0.3991, 0.1486, 0.8535], ["O", 0.7215, 0.2589, 0.4937], ["O", 0.3658, 0.8972, 0.4485], ["Sc", 0.1589, 0.9037, 0.8973], ["O", 0.5933, 0.2251, 0.8096], ["O", 0.16, 0.7188, 0.9004], ["O", 0.1166, 0.6157, 0.986], ["O", 0.5095, 0.8189, 0.528], ["Nd", 0.2487, 0.6468, 0.7234], ["O", 0.2479, 0.9235, 0.7628], ["Sc", 0.9591, 0.1226, 0.7327], ["O", 0.9288, 0.7418, 0.9534], ["O", 0.137, 0.0899, 0.882], ["O", 0.27, 0.4422, 0.7356], ["Nd", 0.2682, 0.5599, 0.8708], ["O", 0.2775, 0.946, 0.9502], ["Nd", 0.4961, 0.2678, 0.5147], ["O", 0.8285, 0.7976, 0.7851], ["O", 0.9226, 0.511, 0.6178], ["Nd", 0.1398, 0.3322, 0.6912], ["O", 0.3387, 0.3001, 0.6615], ["O", 0.3817, 0.3772, 0.45], ["O", 0.297, 0.8934, 0.857], ["O", 0.9861, 0.0082, 0.7843], ["O", 0.9801, 0.6275, 0.8233], ["O", 0.5969, 0.1549, 0.5665], ["Sc", 0.5047, 0.0923, 0.7402], ["Sc", 0.8489, 0.7561, 0.7205], ["O", 0.7961, 0.9807, 0.9541], ["Sc", 0.1553, 0.6146, 0.521], ["O", 0.158, 0.0674, 0.5708], ["O", 0.5139, 0.6316, 0.5963], ["O", 0.7544, 0.6541, 0.5641], ["Nd", 0.3621, 0.478, 0.6144], ["Nd", 0.0422, 0.6948, 0.6352], ["O", 0.1959, 0.546, 0.6558], ["O", 0.7812, 0.6483, 0.8793], ["O", 0.9631, 0.2513, 0.9514], ["O", 0.4326, 0.4052, 0.871], ["Nd", 0.065, 0.8074, 0.7978], ["Nd", 0.5762, 0.4695, 0.9155], ["Sc", 0.7832, 0.625, 0.8142], ["O", 0.0547, 0.9752, 0.4905], ["O", 0.7309, 0.6989, 0.4832], ["Nd", 0.2921, 0.2475, 0.9083], ["O", 0.6054, 0.6609, 0.7992], ["Sc", 0.0442, 0.0731, 0.6208], ["O", 0.0246, 0.4889, 0.8917], ["Nd", 0.7346, 0.3482, 0.7303], ["Nd", 0.7095, 0.5723, 0.6344], ["O", 0.8249, 0.9559, 0.7118], ["Nd", 0.273, 0.9482, 0.5281], ["Sc", 0.8908, 0.3834, 0.9132], ["O", 0.5346, 0.5131, 0.4916], ["O", 0.5115, 0.8068, 0.9619], ["Sc", 0.4282, 0.3572, 0.7161], ["O", 0.5043, 0.0523, 0.4891], ["O", 0.4188, 0.0083, 0.6882], ["O", 0.0807, 0.2644, 0.6209], ["O", 0.881, 0.8615, 0.4527], ["O", 0.2283, 0.4847, 0.5537], ["O", 0.1354, 0.1191, 0.9819], ["O", 0.58, 0.976, 0.7858], ["Nd", 0.2037, 0.1127, 0.808], ["O", 0.804, 0.1717, 0.7653], ["O", 0.9349, 0.2901, 0.55], ["Sc", 0.2409, 0.9635, 0.7014], ["O", 0.5584, 0.9056, 0.8799], ["O", 0.098, 0.0747, 0.6849], ["O", 0.7581, 0.0662, 0.8463], ["O", 0.7878, 0.4658, 0.96], ["O", 0.2393, 0.7386, 0.4846], ["O", 0.2446, 0.8176, 0.6632], ["Sc", 0.5656, 0.0653, 0.8442], ["Sc", 0.5695, 0.592, 0.7398], ["O", 0.2763, 0.4626, 0.947], ["O", 0.4074, 0.977, 0.5868], ["O", 0.5206, 0.4288, 0.767], ["O", 0.0769, 0.2424, 0.7605], ["O", 0.8754, 0.3879, 0.4526], ["O", 0.7205, 0.3485, 0.8859], ["O", 0.226, 0.3283, 0.838], ["O", 0.8125, 0.4303, 0.798], ["O", 0.9361, 0.2664, 0.8582], ["O", 0.2665, 0.2001, 0.486], ["Nd", 0.897, 0.8377, 0.5369], ["O", 0.6359, 0.6265, 0.9859], ["Sc", 0.5869, 0.6646, 0.5329], ["Sc", 0.4106, 0.8376, 0.9089], ["Nd", 0.4726, 0.157, 0.6295], ["O", 0.3817, 0.2882, 0.5734], ["O", 0.7334, 0.3693, 0.5908], ["Sc", 0.5836, 0.9683, 0.5537], ["Sc", 0.9028, 0.3235, 0.6235], ["Nd", 0.9246, 0.0774, 0.8952], ["O", 0.9592, 0.9066, 0.6105], ["Nd", 0.7122, 0.8014, 0.9229], ["O", 0.9848, 0.8719, 0.8731], ["O", 0.8574, 0.1285, 0.6178], ["O", 0.9073, 0.2988, 0.6896], ["O", 0.4532, 0.7275, 0.7231], ["O", 0.6304, 0.1251, 0.9866]]}, "structure_after_r2scan": {"lattice_angstrom": [[10.88, 0.0, 0.0], [0.0, 10.88, 0.0], [0.0, 0.0, 30.953]], "sites_fractional": [["Si", 0.9837, 0.9649, 0.4447], ["Si", 0.2748, 0.2639, 0.4398], ["Si", 0.9779, 0.4841, 0.4371], ["Si", 0.2706, 0.7833, 0.4395], ["Si", 0.4768, 0.9977, 0.4432], ["Si", 0.7618, 0.2778, 0.4435], ["Si", 0.4848, 0.4842, 0.4429], ["Si", 0.7709, 0.7552, 0.4393], ["Si", 0.1256, 0.3718, 0.3985], ["Si", 0.3785, 0.1286, 0.3935], ["Si", 0.1216, 0.8747, 0.3949], ["Si", 0.378, 0.6307, 0.4001], ["Si", 0.6234, 0.3781, 0.3964], ["Si", 0.8739, 0.1217, 0.4041], ["Si", 0.6242, 0.8781, 0.4022], ["Si", 0.8778, 0.6262, 0.3923], ["Si", 0.9975, 0.2451, 0.3546], ["Si", 0.2488, 0.0014, 0.3514], ["Si", 0.0026, 0.7503, 0.3498], ["Si", 0.2509, 0.5023, 0.3542], ["Si", 0.5028, 0.2531, 0.3507], ["Si", 0.7491, 0.0017, 0.3552], ["Si", 0.5034, 0.7533, 0.354], ["Si", 0.7488, 0.5001, 0.351], ["Si", 0.125, 0.125, 0.3076], ["Si", 0.375, 0.375, 0.3076], ["Si", 0.125, 0.625, 0.3076], ["Si", 0.375, 0.875, 0.3076], ["Si", 0.625, 0.125, 0.3076], ["Si", 0.875, 0.375, 0.3076], ["Si", 0.625, 0.625, 0.3076], ["Si", 0.875, 0.875, 0.3076], ["Si", 0.0, 0.0, 0.2636], ["Si", 0.25, 0.25, 0.2636], ["Si", 0.0, 0.5, 0.2636], ["Si", 0.25, 0.75, 0.2636], ["Si", 0.5, 0.0, 0.2636], ["Si", 0.75, 0.25, 0.2636], ["Si", 0.5, 0.5, 0.2636], ["Si", 0.75, 0.75, 0.2636], ["Si", 0.125, 0.375, 0.2197], ["Si", 0.375, 0.125, 0.2197], ["Si", 0.125, 0.875, 0.2197], ["Si", 0.375, 0.625, 0.2197], ["Si", 0.625, 0.375, 0.2197], ["Si", 0.875, 0.125, 0.2197], ["Si", 0.625, 0.875, 0.2197], ["Si", 0.875, 0.625, 0.2197], ["Si", 0.0, 0.25, 0.1757], ["Si", 0.25, 0.0, 0.1757], ["Si", 0.0, 0.75, 0.1757], ["Si", 0.25, 0.5, 0.1757], ["Si", 0.5, 0.25, 0.1757], ["Si", 0.75, 0.0, 0.1757], ["Si", 0.5, 0.75, 0.1757], ["Si", 0.75, 0.5, 0.1757], ["Si", 0.125, 0.125, 0.1318], ["Si", 0.375, 0.375, 0.1318], ["Si", 0.125, 0.625, 0.1318], ["Si", 0.375, 0.875, 0.1318], ["Si", 0.625, 0.125, 0.1318], ["Si", 0.875, 0.375, 0.1318], ["Si", 0.625, 0.625, 0.1318], ["Si", 0.875, 0.875, 0.1318], ["Si", 0.0001, 0.9961, 0.0865], ["Si", 0.2517, 0.2482, 0.0849], ["Si", 0.0034, 0.4931, 0.0871], ["Si", 0.2477, 0.7509, 0.0848], ["Si", 0.5003, 0.9994, 0.0867], ["Si", 0.751, 0.2524, 0.0872], ["Si", 0.4941, 0.5009, 0.0868], ["Si", 0.7543, 0.751, 0.0895], ["Si", 0.1251, 0.3712, 0.0384], ["Si", 0.3748, 0.1186, 0.0395], ["Si", 0.1153, 0.8695, 0.0384], ["Si", 0.3679, 0.6206, 0.0391], ["Si", 0.6187, 0.3737, 0.0439], ["Si", 0.8787, 0.1268, 0.0434], ["Si", 0.6389, 0.8801, 0.0451], ["Si", 0.8754, 0.6221, 0.0469], ["Si", 0.0202, 0.2198, 0.9954], ["Si", 0.2293, 0.0089, 0.9952], ["Si", 0.0016, 0.718, 0.996], ["Si", 0.2203, 0.5157, 0.9908], ["Si", 0.5184, 0.2315, 0.997], ["Si", 0.7367, 0.0325, 0.9975], ["Si", 0.5283, 0.7339, 0.0067], ["Si", 0.7311, 0.5202, 0.0046], ["Sc", 0.7673, 0.184, 0.5574], ["O", 0.0121, 0.7378, 0.7203], ["Nd", 0.0155, 0.4261, 0.8139], ["O", 0.0308, 0.7151, 0.5603], ["Nd", 0.4289, 0.8359, 0.6398], ["O", 0.7533, 0.0075, 0.5414], ["O", 0.7245, 0.603, 0.7168], ["Nd", 0.8064, 0.4786, 0.5266], ["O", 0.8018, 0.7682, 0.6536], ["O", 0.5069, 0.4999, 0.677], ["O", 0.5504, 0.2305, 0.6982], ["O", 0.4396, 0.6624, 0.8922], ["Sc", 0.9703, 0.6823, 0.8884], ["Sc", 0.7491, 0.2774, 0.8275], ["Sc", 0.7831, 0.9569, 0.6439], ["Sc", 0.7777, 0.9974, 0.7814], ["Nd", 0.4165, 0.8106, 0.7982], ["O", 0.4685, 0.2913, 0.9523], ["Nd", 0.1356, 0.3004, 0.5502], ["O", 0.3531, 0.2147, 0.7591], ["O", 0.6089, 0.9443, 0.6217], ["O", 0.2405, 0.6787, 0.7987], ["Sc", 0.4236, 0.3232, 0.8124], ["O", 0.0131, 0.5327, 0.4857], ["O", 0.3834, 0.1567, 0.8503], ["O", 0.7065, 0.2692, 0.4931], ["O", 0.3581, 0.9042, 0.4501], ["Sc", 0.1588, 0.9111, 0.8939], ["O", 0.5783, 0.2318, 0.8084], ["O", 0.1503, 0.7253, 0.8989], ["O", 0.1112, 0.6188, 0.9851], ["O", 0.5352, 0.8305, 0.5217], ["Nd", 0.227, 0.6597, 0.7214], ["O", 0.2279, 0.9397, 0.7625], ["Sc", 0.9413, 0.1476, 0.7297], ["O", 0.9209, 0.7462, 0.9529], ["O", 0.1294, 0.0966, 0.8782], ["O", 0.2536, 0.4575, 0.7338], ["Nd", 0.2613, 0.5708, 0.8685], ["O", 0.2722, 0.9491, 0.9488], ["Nd", 0.4844, 0.2774, 0.5169], ["O", 0.8154, 0.8102, 0.7828], ["O", 0.902, 0.5254, 0.6318], ["Nd", 0.1183, 0.3551, 0.6883], ["O", 0.3141, 0.3098, 0.6607], ["O", 0.3794, 0.3732, 0.4518], ["O", 0.303, 0.8918, 0.8571], ["O", 0.9711, 0.0266, 0.7825], ["O", 0.9634, 0.6383, 0.8208], ["O", 0.584, 0.169, 0.5691], ["Sc", 0.4836, 0.1039, 0.7377], ["Sc", 0.829, 0.7667, 0.7182], ["O", 0.795, 0.991, 0.9509], ["Sc", 0.1355, 0.6261, 0.522], ["O", 0.1439, 0.0945, 0.5699], ["O", 0.4881, 0.6524, 0.5961], ["O", 0.7384, 0.6626, 0.5643], ["Nd", 0.3452, 0.4893, 0.6154], ["Nd", 0.0195, 0.7072, 0.6358], ["O", 0.1765, 0.5575, 0.6551], ["O", 0.7698, 0.6697, 0.8775], ["O", 0.9557, 0.2493, 0.9489], ["O", 0.4183, 0.4096, 0.8698], ["Nd", 0.0433, 0.8214, 0.7944], ["Nd", 0.5579, 0.4736, 0.9164], ["Sc", 0.7645, 0.6399, 0.8132], ["O", 0.0477, 0.9838, 0.491], ["O", 0.738, 0.68, 0.4827], ["Nd", 0.2795, 0.257, 0.9038], ["O", 0.5857, 0.6779, 0.7953], ["Sc", 0.0262, 0.0891, 0.6187], ["O", 0.0068, 0.4982, 0.8892], ["Nd", 0.7139, 0.3598, 0.7291], ["Nd", 0.6935, 0.5854, 0.634], ["O", 0.8047, 0.9672, 0.7103], ["Nd", 0.2527, 0.9883, 0.5222], ["Sc", 0.8782, 0.3868, 0.9112], ["O", 0.5344, 0.5059, 0.493], ["O", 0.508, 0.8136, 0.9632], ["Sc", 0.4071, 0.3687, 0.7139], ["O", 0.4867, 0.0658, 0.4906], ["O", 0.393, 0.0212, 0.6859], ["O", 0.0622, 0.286, 0.6194], ["O", 0.8759, 0.8583, 0.4567], ["O", 0.2161, 0.5015, 0.5546], ["O", 0.1338, 0.1236, 0.9809], ["O", 0.5553, 0.9861, 0.7836], ["Nd", 0.1817, 0.1362, 0.8039], ["O", 0.7841, 0.1855, 0.7627], ["O", 0.9184, 0.3117, 0.5493], ["Sc", 0.2163, 0.9749, 0.7001], ["O", 0.5582, 0.9125, 0.8817], ["O", 0.0793, 0.0916, 0.6831], ["O", 0.7455, 0.077, 0.8435], ["O", 0.7767, 0.4661, 0.9591], ["O", 0.2271, 0.7555, 0.489], ["O", 0.2198, 0.8272, 0.6626], ["Sc", 0.5507, 0.0692, 0.8428], ["Sc", 0.548, 0.6039, 0.7371], ["O", 0.2624, 0.4637, 0.9442], ["O", 0.3875, 0.9815, 0.5832], ["O", 0.5101, 0.4366, 0.7637], ["O", 0.0591, 0.2653, 0.7587], ["O", 0.8643, 0.3897, 0.4512], ["O", 0.7073, 0.3675, 0.8829], ["O", 0.2063, 0.3457, 0.8381], ["O", 0.7953, 0.442, 0.7952], ["O", 0.921, 0.2742, 0.8562], ["O", 0.2529, 0.2044, 0.4881], ["Nd", 0.8657, 0.8339, 0.5391], ["O", 0.6291, 0.6284, 0.9857], ["Sc", 0.5712, 0.6689, 0.5348], ["Sc", 0.4107, 0.8366, 0.9083], ["Nd", 0.446, 0.166, 0.6283], ["O", 0.3654, 0.3037, 0.5742], ["O", 0.7174, 0.3964, 0.5885], ["Sc", 0.5691, 0.9804, 0.5548], ["Sc", 0.8842, 0.3438, 0.6223], ["Nd", 0.9162, 0.0818, 0.8895], ["O", 0.9441, 0.9195, 0.6091], ["Nd", 0.7045, 0.8091, 0.9254], ["O", 0.9826, 0.8817, 0.8694], ["O", 0.841, 0.1439, 0.6168], ["O", 0.8881, 0.3069, 0.6893], ["O", 0.4271, 0.7399, 0.721], ["O", 0.6264, 0.1298, 0.9857]]}, "definitions": "The barrier for holes is the channel's valence edge less the insulator's, and that for electrons is the insulator's conduction edge less the channel's. By our own rule, the glass's valence edge passes over one filled level for every 20 anions, which in oxides usually puts it 0.2 to 0.7 eV under the highest, and with nitrogen can put it further. Its conduction edge passes over up to as many empty levels that are spread over fewer than ten atoms.", "run_times": ["r²SCAN and HSE06 on the channel's crystal in our DFT code (8 atoms): 26 s on 16 vCPUs (Intel Xeon).", "melt, quench and vibrations of the glass with PET-MAD, 6 runs (100 atoms): 2,525 to 7,124 s each on 4 vCPUs (AMD EPYC).", "r²SCAN relaxation of the glass in our DFT code, 6 runs (100 atoms): 123 to 867 s each on 16 vCPUs (AMD EPYC, Intel Xeon).", "levels of the glass in our DFT code, once with HSE06 and twice with dielectric-dependent PBE0, 6 runs (100 atoms): 252 to 1,923 s each on 16 vCPUs (AMD EPYC).", "melt and quench of the insulator on the channel with PET-MAD, 10 runs (214 atoms): 1,047 to 3,923 s each on 16 vCPUs (AMD EPYC).", "r²SCAN relaxation of the stack in our DFT code, 10 runs (214 atoms): 173 to 305 s each on 16 vCPUs (AMD EPYC, Intel Xeon)."]}